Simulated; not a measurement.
{"formula": "Cs2CrS4", "space_group": "Pnma", "property": "Bader charges", "method": {"name": "r²SCAN+rVV10, with Bader's analysis of the density", "program": "our DFT code", "known_error": "In our tests on over 100 crystals, our DFT code's and VASP's mean charges of an element differed by 0.01 e in the median, and by about 0.3 e at most, in perchlorates, where our DFT code's match a calculation with all the electrons."}, "notes": ["A Bader charge is not an oxidation state: in a salt it's usually smaller, and in an alloy it also counts how the atoms share the space.", "Our own script averages the atoms' charges, and gives any maximum of the density on a bond between two like atoms of a non-metal or metalloid to those atoms.", "The remaining notes are on the crystal's structure and ground state.", "The gap in r²SCAN+rVV10 is typically 20 to 30% too narrow, by our tests."], "structure": {"cell": {"a": 9.84, "b": 7.084, "c": 12.351}, "sites": [["Cs", "4c", 0.0362, 0.25, 0.1667], ["Cs", "4c", 0.3419, 0.25, 0.9016], ["Cr", "4c", 0.2504, 0.25, 0.5841], ["S", "4c", 0.2061, 0.25, 0.4207], ["S", "4c", 0.459, 0.25, 0.6089], ["S", "8d", 0.1658, 0.0135, 0.6545]], "relaxed_in": "r²SCAN+rVV10", "starting_structure": "a calculated one from the Alexandria database"}, "values": {"mean_charges_e": {"Cs": 0.83, "Cr": 1.36, "S": -0.75}, "mean_basin_volumes_Å3": {"Cs": 36.1, "Cr": 9.6, "S": 33.3}}, "ground_state": {"method": "r²SCAN+rVV10", "program": "our DFT code", "energy_above_hull_meV_per_atom": 61, "magnetic_order": "none"}, "run_times": {"this_property": ["Our DFT code, r²SCAN+rVV10 single point with Bader charges (28 atoms, 54 k-points): 34 s on 16 vCPUs (Intel Xeon)."]}}